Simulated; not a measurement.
{"step": "SiHCl3* → SiCl3* + H*", "covered_by": "F*, 20 in the cell, or 14.8 a nm²", "face": "Mo₃Si(110)", "about": "Part of a network of reactions for the thermal atomic layer deposition of Mo3Si on itself. The slab was cut from the crystal at rev-vdW-DF2's lattice (a = 4.891 Å), and is 6.7 Å thick, with its lowest 44% of atoms held and Si outermost. In rev-vdW-DF2 it had the lowest surface energy of 15 endings of 5 low-index faces that aren't polar, each in its smallest cell, at chemical potentials midway between those of the film's equilibria with its two neighbouring solids. In rev-vdW-DF2's tests of this slab with Cl, CO and an adatom, a finer k-mesh than the energies' moved an energy of adsorption by up to 0.008 eV (0.5%), a wider cell (where the site was the same) by 0.005 eV (0.3%), and more held layers by 0.05 eV (3.1%), where the percentages are of those energies' mean size.", "method": "Plane-wave PAW DFT in our DFT code. rev-vdW-DF2 made the structures and vibrations, from starts that learned potentials proposed, and r²SCAN+rVV10, optB88-vdW and RPBE are single points on those structures. optB88-vdW is close kin to rev-vdW-DF2, so their agreement shows little. RPBE has no dispersion, so it binds large fragments too weakly, to the slab and to each other. A star marks what is adsorbed. Energies are electronic, with no zero-point energy unless they say so. PET-MAD ran with D3 dispersion. The slab is Mo48Si24, with its lowest 32 atoms held, in a cell of 1.35 nm² by 25 Å, with a dipole correction. Its k-mesh is 2×2 shifted for structures and 3×3 shifted for energies, which are extrapolated from a Gaussian smearing of 0.2 eV. Each energy had a search for lower electronic states. rev-vdW-DF2's also tested for a magnet, and the other methods have spin only where it found one. In a bond or a structure the slab's atoms are marked (s) and the layer's (l), and z is from the slab's highest atom under the layer alone. Atoms count as bonded within 1.22 times the sum of their covalent radii plus 0.1 Å, and hollows of different stacking aren't told apart. Wavenumbers are with the slab held still, so by the reduced mass the stretch of a bond to one of its atoms is too low, by up to about half where that atom is much the lighter. The layer is held still too, so the stretch of a heavy atom's bond to one of its light atoms can be several times too low. The layer's copies are spectators, and whatever the equation names is added to them. Every structure has that same count, which stay whole on the slab but are arranged anew, and its energy is taken against the layer alone, as its own search arranged it, which needn't be the lowest way. What is added can squeeze the spectators into the rest of a small cell, which can cost more than on a wide face at this coverage. Only a metal atom that is added, bare or in a complex, may bond to spectators, and not if one of its ligands is their like. Any other bond to one counts as another species, and so as another step. Whether such a layer would form, or last at a process's temperature, isn't tested here. Each reactant and product is at its lowest found, in a cell of its own with the whole layer. But SiHCl3* was sought by landing the free molecule, so a lower form may lie behind a barrier. A path may pass through such a form, and the values still count from the given one.", "the_layer_alone_in_rev-vdW-DF2": {"copies_by_their_bonds": {"F to 1 Mo and 1 Si": 13, "F to 1 Si": 7}, "it_rebuilds_the_face": "It moves atoms of the slab by up to about 1.2 Å."}, "search": "The learned potential PET-MAD began 18 scans and 40 guesses with the bonds half made, tried tops in 208 further arrangements of the spectators, and refined the lowest. DFT tried 3 of its lowest paths, and a lower one may exist. Moves between sites, of the spectators too, are taken to be faster than the step.", "known_errors": ["Against 15 barriers of small molecules on Ru, Rh, Ir and NiAl, derived from measurements (three are those of functionals that match molecular beams, one of them RPBE), the mean absolute error was 0.41 eV (46% of the mean size) in rev-vdW-DF2, 0.50 (55%) in r²SCAN+rVV10, 0.35 (39%) in optB88-vdW and 0.16 (18%) in RPBE. On average rev-vdW-DF2 put the 7 from the gas 0.56 eV (77%) too low, the 5 splittings on the surface 0.29 eV (31%) too low and the 3 recombinations 0.28 eV (22%) too high. In rev-vdW-DF2, 29 differences between them of over 0.2 eV (0.87 on average) were 58% off, and 86% had the right sign. So rev-vdW-DF2 missed our pass mark (0.2 eV and 25%, with differences under 50% off and 85% right in sign). RPBE met it. Trends between faces are barely tested. No measured case had a halogen, a precursor or a large ligand, or was on Mo or a silicide.", "That check is of clean faces. Among spectators only two values were checked, water's binding among O on Ru and CO's barrier to burning among O on Rh (with 0.44 of a layer, against the measured 0.5), and the mean absolute error was 0.18 eV (20% of the mean size) in rev-vdW-DF2, 0.33 (37%) in r²SCAN+rVV10, 0.18 (21%) in optB88-vdW and 0.27 (30%) in RPBE. These are too few for a pass.", "A lower arrangement may exist. A fragment that is no step's reactant has seldom had such a start.", "It found one for 1 of the 2 that had none.", "In 14 random cases with no spin in the narrower cells, VASP's r²SCAN+rVV10 gave the saddles' heights over their two ends within 0.008 eV of this program's on average (1.0% of their mean size), and 0.04 eV at worst."], "outcome": "The top is a saddle that was converged on DFT's forces, with a negative curvature along its mode. DFT relaxations from its two sides gave the structures before and after it. Those could stop at 0.05 eV/Å, so either may be a shelf and no true minimum.", "top_above_the_reactants_eV": {"covered": {"r²SCAN+rVV10": 1.2, "optB88-vdW": 1.58, "RPBE": 2.63}, "clean": {"rev-vdW-DF2": -0.01, "r²SCAN+rVV10": -0.01, "optB88-vdW": 0.02, "RPBE": 0.09}}, "top_above_the_free_molecule_eV": {"covered": {"r²SCAN+rVV10": 0.85, "RPBE": 2.81, "signs": "agree"}, "clean": {"rev-vdW-DF2": -0.49, "r²SCAN+rVV10": -0.53, "optB88-vdW": -0.54, "RPBE": 0.29}}, "top_above_the_products_eV": {"covered": {"r²SCAN+rVV10": 1.43, "optB88-vdW": 1.52, "RPBE": 1.36}, "clean": {"rev-vdW-DF2": 0.91, "r²SCAN+rVV10": 0.83, "optB88-vdW": 0.81, "RPBE": 0.65}}, "reaction_energy_eV": {"covered": {"rev-vdW-DF2": -0.02, "r²SCAN+rVV10": -0.23, "optB88-vdW": 0.06, "RPBE": 1.27, "range": "1.50 eV, 380% of their mean size (0.29 eV without RPBE)", "signs": "differ"}, "clean": {"rev-vdW-DF2": -0.91, "r²SCAN+rVV10": -0.84, "optB88-vdW": -0.79, "RPBE": -0.56}}, "rise_of_the_top_from_the_clean_face_eV": {"r²SCAN+rVV10": 1.38, "optB88-vdW": 1.66, "RPBE": 2.51, "signs": "agree"}, "rates": {"about": "By transition-state theory, at kT/h over the highest in free energy of the top and the two sides, with no tunnelling, diffusion or count of equivalent paths. Where two fragments meet, a constant is per site, and is to be multiplied by both coverages. The adsorbate's atoms vibrate harmonically on a rigid slab, with imaginary modes and those under 50 cm⁻¹ raised to that, which understates the entropy of what is loosely bound. They leave out the layer's own vibrations and the entropy of its arrangements.", "°C": [200, 300, 400], "forward": {"rev-vdW-DF2_zero_point_change_to_the_top_eV": -0.07, "rev-vdW-DF2_prefactor_over_the_top_at_300_°C_per_s": "3.0e+11", "log10_rate_constant_per_s": {"rev-vdW-DF2": [-2.9, -0.4, 1.4], "r²SCAN+rVV10": [-0.6, 1.5, 3.0], "optB88-vdW": [-4.7, -1.8, 0.2], "RPBE": [-15.8, -11.0, -7.6], "range": [15.2, 12.5, 10.6], "range_without_RPBE": [4.1, 3.3, 2.8]}}, "backward": {"rev-vdW-DF2_zero_point_change_to_the_top_eV": -0.03, "rev-vdW-DF2_prefactor_over_the_top_at_300_°C_per_s": "9.7e+12", "log10_rate_constant_per_s": {"rev-vdW-DF2": [-2.1, 0.5, 2.4], "r²SCAN+rVV10": [-2.0, 0.6, 2.5], "optB88-vdW": [-3.0, -0.2, 1.8], "RPBE": [-1.3, 1.2, 3.0], "range": [1.7, 1.4, 1.2], "range_without_RPBE": [1.0, 0.8, 0.7]}}, "from_the_gas": {"about": "Of an ideal gas that is trapped at every collision, and then either leaves or takes this step, on 15 sites a nm². It assumes a free way to where the path begins, which may be a ready hole in the layer, so the real chance may be orders of magnitude lower.", "collisions_per_site_and_s_at_10_Pa": [6900.0, 6300.0, 5800.0], "log10_chance_per_collision_if_the_way_in_is_free": {"rev-vdW-DF2": [-16.2, -14.1, -12.5], "r²SCAN+rVV10": [-13.4, -11.7, -10.5], "optB88-vdW": [-16.3, -14.1, -12.5], "RPBE": [-34.3, -28.9, -25.1], "range": [20.9, 17.2, 14.6], "range_without_RPBE": [2.9, 2.4, 2.0]}}}, "in_rev-vdW-DF2": {"apart": {"SiHCl3*": "it lies clear of the slab", "SiCl3*": "Si to 1 Si; Cl to 1 Mo", "H*": "H to 2 Mo"}, "along_the_path": {"before": {"eV_against_the_top_on_the_structures_mesh": -1.01, "parting_Si2–H3_Å": 1.5, "bonded": "no bond to the slab"}, "top": {"eV_against_the_top_on_the_structures_mesh": 0.0, "parting_Si2–H3_Å": 1.91, "bonded": "Si to 1 Mo; H to 1 Mo"}, "after": {"eV_against_the_top_on_the_structures_mesh": -0.04, "parting_Si2–H3_Å": 2.25, "bonded": "Si to 1 Mo; H to 1 Mo and 1 Si"}}, "at_the_top": {"bonds_to_the_slab_Å": {"Si2–Mo(s)": [2.94], "H3–Mo(s)": [1.78]}, "own_bonds_Å": {"Cl1–Si2": 2.08, "Si2–H3": 1.91, "Si2–Cl4": 2.06, "Si2–Cl5": 2.06}, "bader_charge_e": -0.18, "bader_charges_e": {"Cl1": -0.68, "Si2": 2.2, "H3": -0.34, "Cl4": -0.67, "Cl5": -0.68}, "work_function_eV": {"the_layer_alone": 6.29, "with_it": 6.14}, "wavenumbers_cm-1": "286i 51 62 90 108 136 158 187 200 265 465 528 539 595 1712", "to_the_nearest_spectators_Å": ["Cl4–F(l) 2.74", "Si2–F(l) 2.95", "Cl1–F(l) 3.03"], "structure_Å": "Cl1 0.00 0.00 2.22; Si2 0.03 2.02 1.73; H3 -1.07 2.78 0.38; Cl4 1.82 2.62 2.55; Cl5 -1.36 2.96 2.92; Mo(s) -0.36 2.27 -1.18; F(l) 2.07 3.89 0.14; F(l) -2.58 0.77 1.16; F(l) 2.41 0.24 0.40"}}, "notes": ["SiHCl3* is bound differently on the clean face (H to 1 Mo), so the two faces' values are of unlike states.", "On the clean face, the saddle's mode hardly changes the reacting Si–H distance, so it's mainly another motion, such as a turn, a slide or an approach to the slab.", "In RPBE the reactant lies above the free molecule at this structure, so barriers and rates from that state mean little there."], "doubts": ["Some of these results are doubtful; see the notes after them."], "notes_on_the_results": {"doubts": ["SiHCl3*, with the layer, moves an atom of the slab by about 1.17 Å, so it doesn't simply lie on the face as that was cut.", "SiCl3*, with the layer, moves an atom of the slab by about 1.26 Å, so it doesn't simply lie on the face as that was cut.", "H*, with the layer, moves an atom of the slab by about 1.16 Å, so it doesn't simply lie on the face as that was cut.", "The top, with the layer, moves an atom of the slab by about 1.11 Å, so it doesn't simply lie on the face as that was cut.", "In rev-vdW-DF2 the minimum just after the top is shallow, and lies about 1.40 eV above the products' own states. The way on from there wasn't followed, so the barrier may be too low."]}, "run_times": ["a search for a fragment's layers with the learned potential PET-MAD (104 atoms): 5,550 s on 16 vCPUs (AMD EPYC).", "anneals by molecular dynamics, and relaxations with a learned potential, and not DFT (92 atoms): 136 s on one shared H100.", "relaxations with a learned potential, and not DFT (92 atoms): 2 s on one shared H100.", "rev-vdW-DF2 relaxation of a slab in our DFT code, 5 runs (92 atoms): 102 to 199 s each on 16 vCPUs (AMD EPYC, Intel Xeon).", "rev-vdW-DF2 single point on a slab in our DFT code, with a search for lower electronic states, 4 runs (92 to 97 atoms): 50 to 447 s each on 16 vCPUs (AMD EPYC, Intel Xeon).", "a search for a fragment's poses with the learned potential PET-MAD (77 atoms): 608 s on 16 vCPUs (AMD EPYC).", "a search for a step's saddles with the learned potential PET-MAD, 2 runs (77 to 97 atoms): 892 to 2,608 s each on 16 vCPUs (AMD EPYC).", "a search for a fragment's poses among spectators with the learned potential PET-MAD (97 atoms): 1,055 s on 16 vCPUs (Intel Xeon).", "rev-vdW-DF2 search for a saddle and its ends in our DFT code, with the learned potential PET-MAD choosing the steps (97 atoms): 2,030 s on 16 vCPUs (AMD EPYC).", "r²SCAN+rVV10 single point on a slab in our DFT code, with a search for lower electronic states, 2 runs (92 to 97 atoms): 194 to 202 s each on 16 vCPUs (AMD EPYC).", "optB88-vdW single point on a slab in our DFT code, with a search for lower electronic states, 2 runs (92 to 97 atoms): 204 to 208 s each on 16 vCPUs (Intel Xeon).", "RPBE single point on a slab in our DFT code, with a search for lower electronic states, 2 runs (92 to 97 atoms): 42 to 86 s each on 16 vCPUs (AMD EPYC, Intel Xeon).", "rev-vdW-DF2 force constants of an adsorbate by finite differences in our DFT code (97 atoms): 1,178 s on 16 vCPUs (Intel Xeon)."]}